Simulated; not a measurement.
{"formula": "K3ErSi2O7", "space_group": "P6_3/mcm", "property": "orbital make-up of the electronic states", "method": {"name": "r²SCAN, with Löwdin's projections of the states", "program": "our DFT code", "known_error": "In our tests on 61 crystals, our DFT code and VASP agreed within 0.05 eV on a centre and 1 point on a share nine times in ten, but another choice of orbitals often changes a share by 10 to 60% of itself, and typically moves a centre by 0.1 eV, or by 0.3 for an early metal's d and 0.7 for a metal's p."}, "notes": ["Our DFT code projects the states on free atoms' orbitals, made orthogonal by Löwdin's method, and our own script averages over energy, so counts and shares are approximate.", "A shell's centre is the mean energy of the middle 80% of its filled states, over all its element's atoms, and its marks are the means around their 10% and 90% points. Its count includes its share of the bonds, so a formally empty shell has one too.", "What a shell has below the lowest energy that is counted, as in the 2s bands of N, O and F, is left out, so its count can be short.", "Energies are from the valence-band top, and states are counted down to −12 eV, or −17 for K 3p. A shell may have gaps between its marks, so its centre is a mean and needn't be a level. Weight in a distant band can pull a mark far out, and the centre too.", "The shares of the highest filled and the lowest empty state are means over any states that are degenerate with them. Those within 0.3 eV can differ, since a flatter band nearby can outweigh that state.", "The d shell of Er is wide enough to take in part of the neighbours' states, so its weight in the filled states can be too high.", "The remaining notes are on the crystal's structure and ground state.", "Er is calculated as trivalent, with its 4f electrons held in the core, so their moment and levels are left out. Its PAW file is pslibrary's, regenerated with an added f projector that was set by agreement with VASP.", "The gap in r²SCAN is usually too narrow, but the 4f levels that are left out, above all Pr's and Tb's, can really lie inside a wide gap, and make the real one narrower still."], "caution": "Some of these results are doubtful; see the notes after them.", "structure": {"cell": {"a": 9.802, "c": 14.283}, "sites": [["K", "2b", 0, 0, 0], ["K", "4c", "1/3", "2/3", 0.25], ["K", "12k", 0.332, 0, 0.0908], ["Er", "2a", 0, 0, 0.25], ["Er", "4d", "1/3", "2/3", 0], ["Si", "12k", 0.3421, 0, 0.6426], ["O", "6g", 0.5905, 0, 0.25], ["O", "12k", 0.1768, 0, 0.6484], ["O", "24l", 0.1561, 0.4781, 0.5911]], "relaxed_in": "r²SCAN", "starting_structure": "a measured one from the Crystallography Open Database"}, "values": {"filled_shells": {"K 3p": {"electrons_per_atom": 6.0, "centre_eV": -11.98, "lower_mark_eV": -12.2, "upper_mark_eV": -11.8}, "Er 5d": {"electrons_per_atom": 1.3, "centre_eV": -2.76, "lower_mark_eV": -5.0, "upper_mark_eV": -1.0}, "Si 3p": {"electrons_per_atom": 0.9, "centre_eV": -3.72, "lower_mark_eV": -5.7, "upper_mark_eV": -1.8}, "O 2p": {"electrons_per_atom": 5.2, "centre_eV": -2.15, "lower_mark_eV": -4.9, "upper_mark_eV": -0.5}}, "shares_within_0.3_eV_of_the_valence_band_top_percent": {"O 2p": 98, "the rest": 1}, "shares_within_0.3_eV_of_the_conduction_band_bottom_percent": {"Er 5d": 5, "O 2p": 3, "Si 3p": 1, "the rest": 91}, "shares_of_the_highest_filled_state_percent": {"O 2p": 99, "the rest": 1}, "shares_of_the_lowest_empty_state_percent": {"Er 5d": 4, "O 2p": 1, "Si 3p": 1, "the rest": 94}}, "ground_state": {"method": "r²SCAN", "program": "our DFT code", "energy_above_hull_meV_per_atom": 0, "magnetic_order_without_4f_moments": "none"}, "notes_on_the_results": {"notes": ["The highest energy at which K 3p holds most of the states is −11.76 eV, and the next band begins 4.40 eV above that.", "The rest of the states lies in shells that aren't named, such as most elements' outer s, or in no orbital, as between the atoms. At the conduction-band bottom it is so large that the named shells are a poor description. Most metals' empty p shells aren't projected on, so their neighbours' counts and shares take in part of that weight.", "The remaining notes are on the crystal's structure and ground state.", "Learned potentials relaxed some other structures of this formula and put them higher, and DFT didn't calculate them, so one may still be lower."]}, "run_times": {"this_property": ["Our DFT code, r²SCAN single point with density of states (78 atoms, 3×3×3 k-mesh, 196-point k-mesh for the density of states): 2.9 min on 16 vCPUs (AMD EPYC)."]}}